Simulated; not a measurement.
{"formula": "CeZn2", "space_group": "Imma", "property": "Bader charges", "method": {"name": "r²SCAN, with Bader's analysis of the density", "program": "our DFT code", "known_error": "In our tests on over 100 crystals, our DFT code's and VASP's mean charges of an element differed by 0.01 e in the median, and by about 0.3 e at most, in perchlorates, where our DFT code's match a calculation with all the electrons."}, "notes": ["A Bader charge is not an oxidation state: in a salt it's usually smaller, and in an alloy it also counts how the atoms share the space.", "Our own script averages the atoms' charges, and gives any maximum of the density on a bond between two like atoms of a non-metal or metalloid to those atoms.", "Electrons between the atoms, as in an electride, count as an atom's unless the density has a maximum there.", "The remaining notes are on the crystal's structure and ground state.", "r²SCAN leaves the 4f electron of trivalent Ce at the Fermi level, which can make an insulator a metal. A partly filled 4f shell has several states in r²SCAN, and a calculation can end in one that is up to 0.1 eV per atom above the lowest.", "r²SCAN can give a metal moments that are too large, or that the real one lacks, and can choose the wrong order."], "caution": "The crystal's structure or ground state is in some doubt; see the notes after the results.", "structure": {"cell": {"a": 4.617, "b": 7.463, "c": 7.379}, "sites": [["Ce", "4e", 0, 0.25, 0.0453], ["Zn", "8h", 0, 0.0633, 0.6638]], "relaxed_in": "r²SCAN", "starting_structure": "a measured one from the Crystallography Open Database"}, "values": {"mean_charges_e": {"Ce": 1.27, "Zn": -0.63}, "mean_basin_volumes_Å3": {"Ce": 23.1, "Zn": 20.2}}, "ground_state": {"method": "r²SCAN", "program": "our DFT code", "energy_above_hull_meV_per_atom": 0, "magnetic_order": "antiferromagnetic", "kind_of_order_is_decided_in_this_method": false}, "notes_on_the_results": {"notes": ["The remaining notes are on the crystal's structure and ground state.", "The magnetic order is undecided, since the lowest states are too close to rank with confidence.", "In its magnetic order, a distortion strains the crystal by up to 0.3%, which is averaged out in the structure that is given."]}, "run_times": {"this_property": ["Our DFT code, r²SCAN single point with Bader charges (12 atoms, 384 k-points, spin-polarised): 5.3 min on 16 vCPUs (AMD EPYC)."]}}